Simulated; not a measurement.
{"material": "amorphous Y₂Zr₂O₇ on monolayer WSe₂", "family": "amorphous insulators on monolayer channels", "design": {"channel": "WSe2", "host": "Zr", "guest": "Y", "share": 0.5, "nitrogen": 0}, "what": "one periodic stack of amorphous Y₂Zr₂O₇ and monolayer WSe₂, with two interfaces", "formula": "W12Y22Zr22H8O81Se24", "method": "A stack is periodic, with one perfect trigonal prismatic sheet of 12 formula units between the two faces of a film of the insulator. The film was melted and quenched alone by the learned potential PET-MAD, with every mass set to 25 u, and four hydrogens on each face, which extra anions balance (two H₂O in an oxide). Restraints kept it within 21 Å, the anions apart, and each hydrogen on an anion near its face. That potential, with D3's dispersion, laid the sheet on the film and set the stack's height. Then r²SCAN+rVV10 relaxed its atoms for up to about eight steps at Γ, and r²SCAN at one other k-point lined up the sheet and the film's middle by the potentials at their atoms. The insulator's edges are medians over 6 cells of the glass alone, which PET-MAD quenched and r²SCAN relaxed. They are from PBE0 with 1/ε∞ of exact exchange, in one snapshot of PET-MAD's zero-point and 300 K vibrations. The sheet is cut from the 2H crystal, as r²SCAN+rVV10 relaxes that. Its edges are the free sheet's in HSE06, each moved as spin–orbit coupling moves r²SCAN's. The code is our DFT code, but for the crystal, the spin–orbit shifts and the glass's ε∞, which are VASP's.", "check_against_measurements": {"summary": "This method failed its check, against 20 barriers for holes by photoemission on MoS₂ and WS₂ of one or more layers. A change of insulator was 1.31 eV off (root mean square), where 0.5 was allowed and predicting no change gives 1.28. The values were 1.0 eV off, and the worst, one each of TiO₂ and ZnO, 2.5 eV. Three changes of channel on silica were 0.95 eV off, against 0.57. Six conduction edges by internal photoemission were from 0.4 eV too low to 1.4 eV too high. These figures are from before hydrogen was tethered to the anions in the melt. The channel's gap, which the barrier for electrons subtracts, is unchecked, as are the density, the permittivity and the bonds.", "properties": {}}, "caveats": ["The barriers rest on the dipoles of the film's faces, which the potential and the assumed amount of hydrogen set, and the standard errors leave that out. The potential feels no long-range field, and nothing keeps a film unpolarised. So a stack's barriers are for the film's middle, between faces whose own can differ by 2 eV. An insulator that is grown on a sheet may meet it quite differently, and its screening of the sheet's gap isn't included.", "A stack has a gap if r²SCAN gives it over 0.3 eV at its one k-point. The others are averaged in, and the mean is unsound if they are the majority.", "By our own rule, a cell is partly crystallised if its cations' strongest Bragg peak is over half a perfect crystal's. Glassy ones have 0.15 to 0.4 of it, and some lie between.", "The hybrid's gaps of these glasses can miss those of real films by about 2 eV either way. Silica's is 9.9 eV against a measured 8.9 (Afanas'ev and Stesmans, 2000).", "The quick quench leaves defects in some films, such as molecules of water, or silicon with under four anions."], "this_stack": {"electron_barrier_ev": 1.999, "hole_barrier_ev": 1.965, "r2scan_gap_at_one_k_point_ev": 2.273}, "mean_of_all_stacks": {"electron_barrier_ev": 1.935, "hole_barrier_ev": 2.029, "percent_with_a_gap": 100.0}, "partly_crystallised": false, "strongest_bragg_peak_of_the_cations": 0.331, "closest_pair_across_without_hydrogen": {"atoms": "Se–O", "angstrom": 3.07}, "hydrogens_on_no_anion": 0, "oxygens_with_two_or_more_hydrogens": 1, "quench_ps": 13.8, "structure_from_learned_potential": {"lattice_angstrom": [[11.424, 0.0, 0.0], [-5.712, 9.894, 0.0], [0.0, 0.0, 26.34]], "sites_fractional": [["W", 0.189, 0.6612, 0.064], ["Se", 0.857, 0.3287, 0.9998], ["Se", 0.8555, 0.3253, 0.1265], ["W", 0.355, 0.9928, 0.0635], ["Se", 0.0225, 0.6603, 0.0009], ["Se", 0.0225, 0.6604, 0.1279], ["W", 0.1881, 0.1591, 0.063], ["Se", 0.8561, 0.8251, 0.0001], ["Se", 0.8558, 0.8278, 0.1266], ["W", 0.355, 0.4932, 0.0637], ["Se", 0.0235, 0.161, 0.9993], ["Se", 0.022, 0.1598, 0.1261], ["W", 0.5228, 0.8275, 0.0633], ["Se", 0.1895, 0.4945, 0.0006], ["Se", 0.1873, 0.4933, 0.1262], ["W", 0.5239, 0.3269, 0.0633], ["Se", 0.1885, 0.9925, 0.0003], ["Se", 0.1892, 0.9941, 0.1268], ["W", 0.69, 0.66, 0.0639], ["Se", 0.3566, 0.3271, 0.0006], ["Se", 0.3558, 0.3253, 0.1256], ["W", 0.8574, 0.9937, 0.0623], ["Se", 0.5223, 0.6597, 0.0013], ["Se", 0.5222, 0.6603, 0.1266], ["W", 0.6915, 0.1602, 0.0624], ["Se", 0.3553, 0.8267, 0.0004], ["Se", 0.3572, 0.828, 0.1269], ["W", 0.8566, 0.4936, 0.0642], ["Se", 0.5223, 0.1596, 0.0001], ["Se", 0.5254, 0.159, 0.1254], ["W", 0.0225, 0.8267, 0.064], ["Se", 0.6906, 0.4936, 0.0009], ["Se", 0.6889, 0.4929, 0.127], ["W", 0.022, 0.3264, 0.0631], ["Se", 0.6893, 0.9925, 0.9993], ["Se", 0.6922, 0.9938, 0.1248], ["Zr", 0.5026, 0.0594, 0.2591], ["Zr", 0.8042, 0.0505, 0.5696], ["Y", 0.3664, 0.423, 0.7364], ["Zr", 0.9699, 0.8455, 0.4933], ["O", 0.2387, 0.3375, 0.3292], ["O", 0.2606, 0.3449, 0.4439], ["O", 0.894, 0.0903, 0.6375], ["O", 0.2878, 0.4283, 0.2314], ["Y", 0.0117, 0.4083, 0.5294], ["Y", 0.4602, 0.2654, 0.6291], ["Y", 0.6124, 0.2983, 0.7428], ["O", 0.4174, 0.7926, 0.58], ["O", 0.7815, 0.2235, 0.7159], ["Y", 0.2871, 0.4219, 0.5921], ["O", 0.406, 0.1654, 0.2307], ["O", 0.1187, 0.8547, 0.5433], ["O", 0.2768, 0.6595, 0.394], ["Zr", 0.8054, 0.0203, 0.4261], ["Zr", 0.227, 0.4494, 0.3893], ["O", 0.6522, 0.4108, 0.5055], ["O", 0.1008, 0.8274, 0.4376], ["O", 0.2424, 0.2221, 0.623], ["O", 0.4254, 0.2796, 0.7795], ["Zr", 0.2099, 0.7259, 0.5623], ["O", 0.0891, 0.4518, 0.4463], ["O", 0.9584, 0.4479, 0.7988], ["O", 0.4638, 0.4226, 0.5612], ["O", 0.1689, 0.1823, 0.2509], ["O", 0.1761, 0.5417, 0.5832], ["O", 0.2121, 0.7818, 0.6363], ["Zr", 0.9237, 0.5887, 0.7773], ["O", 0.7136, 0.4744, 0.7989], ["O", 0.914, 0.5707, 0.6105], ["O", 0.624, 0.0435, 0.5274], ["O", 0.6421, 0.9914, 0.6312], ["Zr", 0.9035, 0.3517, 0.4049], ["O", 0.8777, 0.12, 0.4946], ["Zr", 0.4186, 0.5487, 0.2907], ["O", 0.9922, 0.9969, 0.441], ["O", 0.8382, 0.7379, 0.4272], ["O", 0.5501, 0.9677, 0.3261], ["O", 0.8908, 0.7206, 0.8305], ["O", 0.1349, 0.0251, 0.3465], ["O", 0.5412, 0.4135, 0.6933], ["Y", 0.2403, 0.0401, 0.4201], ["O", 0.8, 0.9293, 0.3583], ["O", 0.1233, 0.7285, 0.331], ["O", 0.597, 0.5114, 0.4268], ["O", 0.0866, 0.6848, 0.7305], ["Zr", 0.5223, 0.8529, 0.511], ["O", 0.904, 0.054, 0.7359], ["Zr", 0.7749, 0.5355, 0.4489], ["Y", 0.0103, 0.7409, 0.6643], ["O", 0.1614, 0.2669, 0.736], ["O", 0.8362, 0.2537, 0.5739], ["O", 0.0417, 0.4123, 0.345], ["Zr", 0.0879, 0.1845, 0.4796], ["O", 0.6267, 0.8475, 0.4453], ["Y", 0.9912, 0.2973, 0.7605], ["O", 0.9902, 0.0009, 0.5423], ["O", 0.0606, 0.6139, 0.5104], ["O", 0.5263, 0.173, 0.4661], ["O", 0.315, 0.578, 0.7618], ["O", 0.993, 0.2098, 0.4042], ["O", 0.6701, 0.8114, 0.7063], ["O", 0.8831, 0.7585, 0.7312], ["Y", 0.8914, 0.9127, 0.7962], ["Zr", 0.7378, 0.03, 0.6999], ["Y", 0.7165, 0.5383, 0.5764], ["O", 0.3816, 0.5468, 0.6597], ["O", 0.4948, 0.1449, 0.6855], ["Zr", 0.6959, 0.6188, 0.7066], ["O", 0.4276, 0.5647, 0.3667], ["Y", 0.4289, 0.9577, 0.6446], ["Zr", 0.1452, 0.6705, 0.4421], ["O", 0.6691, 0.8452, 0.555], ["Y", 0.2273, 0.6195, 0.6944], ["O", 0.736, 0.1462, 0.4027], ["O", 0.9504, 0.5667, 0.4082], ["O", 0.5944, 0.7283, 0.2912], ["Zr", 0.5516, 0.1449, 0.3907], ["O", 0.3267, 0.9137, 0.2738], ["O", 0.8323, 0.6622, 0.5147], ["Y", 0.4477, 0.3382, 0.4739], ["O", 0.876, 0.0689, 0.2715], ["Y", 0.9801, 0.7878, 0.3624], ["O", 0.5675, 0.5902, 0.7679], ["Y", 0.3522, 0.2239, 0.3095], ["O", 0.7763, 0.6357, 0.3354], ["Y", 0.5548, 0.7527, 0.6327], ["Y", 0.8618, 0.3779, 0.6495], ["O", 0.8319, 0.3576, 0.4782], ["Zr", 0.1798, 0.0362, 0.5763], ["Y", 0.0683, 0.1168, 0.6778], ["Y", 0.066, 0.5503, 0.287], ["O", 0.5579, 0.2104, 0.3132], ["O", 0.119, 0.2974, 0.5405], ["O", 0.6573, 0.3225, 0.5952], ["Zr", 0.6984, 0.4421, 0.3164], ["O", 0.8042, 0.4996, 0.7075], ["O", 0.0878, 0.9535, 0.6435], ["O", 0.722, 0.3662, 0.3855], ["O", 0.5666, 0.5271, 0.8941], ["O", 0.6252, 0.9903, 0.7721], ["O", 0.3695, 0.9605, 0.3905], ["O", 0.0456, 0.4144, 0.6868], ["O", 0.5174, 0.4316, 0.2915], ["O", 0.6965, 0.6628, 0.6341], ["O", 0.2392, 0.1347, 0.4963], ["O", 0.6145, 0.9928, 0.2294], ["O", 0.3202, 0.7802, 0.4913], ["O", 0.4373, 0.8113, 0.6963], ["Y", 0.5166, 0.7593, 0.7671], ["O", 0.9525, 0.1212, 0.8293], ["Zr", 0.6723, 0.245, 0.5256], ["Zr", 0.3347, 0.8099, 0.3355], ["O", 0.2977, 0.6415, 0.2907], ["O", 0.8489, 0.4633, 0.2757], ["Y", 0.0284, 0.1389, 0.3273], ["Zr", 0.6824, 0.6121, 0.834], ["O", 0.3681, 0.0695, 0.5872], ["O", 0.6951, 0.7988, 0.8252], ["O", 0.4128, 0.2226, 0.39], ["Zr", 0.6917, 0.9353, 0.2873], ["Y", 0.6461, 0.6977, 0.3838], ["H", 0.1496, 0.1228, 0.2223], ["H", 0.2913, 0.4586, 0.1969], ["H", 0.2109, 0.2819, 0.2377], ["H", 0.4455, 0.2445, 0.2093], ["H", 0.5344, 0.562, 0.9205], ["H", 0.9617, 0.1428, 0.8649], ["H", 0.377, 0.229, 0.8089], ["H", 0.6869, 0.0298, 0.8002]]}, "structure_after_r2scan": {"lattice_angstrom": [[11.424, 0.0, 0.0], [-5.712, 9.894, 0.0], [0.0, 0.0, 26.34]], "sites_fractional": [["W", 0.235, 0.6754, 0.0607], ["Se", 0.9009, 0.3401, 0.9975], ["Se", 0.902, 0.3396, 0.1248], ["W", 0.4012, 0.0064, 0.0615], ["Se", 0.0674, 0.6732, 0.9976], ["Se", 0.0683, 0.6735, 0.1248], ["W", 0.2348, 0.1729, 0.0611], ["Se", 0.9008, 0.8388, 0.9975], ["Se", 0.9013, 0.8402, 0.1246], ["W", 0.4026, 0.5072, 0.0609], ["Se", 0.0682, 0.1728, 0.9974], ["Se", 0.0674, 0.1729, 0.1241], ["W", 0.5685, 0.841, 0.0616], ["Se", 0.2353, 0.5076, 0.9975], ["Se", 0.234, 0.5078, 0.1226], ["W", 0.5692, 0.3405, 0.0612], ["Se", 0.2346, 0.006, 0.9978], ["Se", 0.2337, 0.0059, 0.1247], ["W", 0.7346, 0.673, 0.0614], ["Se", 0.4019, 0.3395, 0.9979], ["Se", 0.4019, 0.3402, 0.1242], ["W", 0.901, 0.006, 0.0607], ["Se", 0.569, 0.6752, 0.998], ["Se", 0.5681, 0.6737, 0.125], ["W", 0.7359, 0.1729, 0.0612], ["Se", 0.4025, 0.8414, 0.9977], ["Se", 0.4014, 0.8403, 0.125], ["W", 0.9015, 0.5064, 0.0614], ["Se", 0.5685, 0.173, 0.9981], ["Se", 0.5696, 0.1731, 0.1245], ["W", 0.0675, 0.8395, 0.0612], ["Se", 0.7356, 0.507, 0.9978], ["Se", 0.7353, 0.5067, 0.125], ["W", 0.0671, 0.3393, 0.0605], ["Se", 0.7345, 0.0064, 0.9975], ["Se", 0.7365, 0.0068, 0.1247], ["Zr", 0.4949, 0.0564, 0.2596], ["Zr", 0.7911, 0.0465, 0.5701], ["Y", 0.3535, 0.4205, 0.7367], ["Zr", 0.9566, 0.842, 0.4942], ["O", 0.2274, 0.3319, 0.3314], ["O", 0.2508, 0.3464, 0.4464], ["O", 0.88, 0.0883, 0.6385], ["O", 0.2898, 0.4204, 0.2313], ["Y", 0.9986, 0.407, 0.5305], ["Y", 0.4465, 0.2636, 0.6296], ["Y", 0.6006, 0.2946, 0.7424], ["O", 0.4043, 0.7886, 0.5809], ["O", 0.7653, 0.2217, 0.7164], ["Y", 0.2729, 0.4181, 0.5928], ["O", 0.4062, 0.1669, 0.2294], ["O", 0.1063, 0.8524, 0.544], ["O", 0.2638, 0.6564, 0.3935], ["Zr", 0.7947, 0.0171, 0.4267], ["Zr", 0.2154, 0.4459, 0.3905], ["O", 0.641, 0.4075, 0.5071], ["O", 0.0883, 0.8246, 0.4385], ["O", 0.2284, 0.2187, 0.6236], ["O", 0.4192, 0.2814, 0.7833], ["Zr", 0.1964, 0.7225, 0.5628], ["O", 0.0777, 0.4505, 0.4473], ["O", 0.9362, 0.442, 0.7981], ["O", 0.4506, 0.4191, 0.5622], ["O", 0.1591, 0.1763, 0.2524], ["O", 0.1641, 0.539, 0.5843], ["O", 0.1985, 0.7786, 0.6367], ["Zr", 0.9133, 0.5906, 0.777], ["O", 0.7005, 0.4873, 0.7901], ["O", 0.9076, 0.5652, 0.6079], ["O", 0.61, 0.0394, 0.5284], ["O", 0.628, 0.9881, 0.632], ["Zr", 0.8913, 0.3487, 0.4064], ["O", 0.8639, 0.1155, 0.4955], ["Zr", 0.4083, 0.546, 0.2918], ["O", 0.9789, 0.9939, 0.4421], ["O", 0.8268, 0.7346, 0.4285], ["O", 0.5399, 0.9604, 0.3251], ["O", 0.8771, 0.7178, 0.8322], ["O", 0.1245, 0.0231, 0.3483], ["O", 0.5301, 0.4111, 0.6939], ["Y", 0.2313, 0.0367, 0.4218], ["O", 0.789, 0.9254, 0.3587], ["O", 0.1135, 0.7288, 0.333], ["O", 0.5855, 0.5081, 0.4279], ["O", 0.0747, 0.6818, 0.73], ["Zr", 0.5091, 0.8487, 0.512], ["O", 0.891, 0.0554, 0.7367], ["Zr", 0.7635, 0.5325, 0.4503], ["Y", 0.9939, 0.7347, 0.6638], ["O", 0.1506, 0.2596, 0.7383], ["O", 0.823, 0.2502, 0.5743], ["O", 0.0287, 0.4059, 0.3463], ["Zr", 0.0756, 0.1824, 0.4806], ["O", 0.617, 0.8453, 0.4465], ["Y", 0.9787, 0.2941, 0.7616], ["O", 0.9766, 0.997, 0.5436], ["O", 0.0474, 0.6117, 0.5105], ["O", 0.513, 0.1694, 0.4672], ["O", 0.298, 0.5726, 0.7615], ["O", 0.9833, 0.2077, 0.4062], ["O", 0.6575, 0.8104, 0.7076], ["O", 0.8724, 0.7598, 0.7329], ["Y", 0.8772, 0.9122, 0.7965], ["Zr", 0.7239, 0.0274, 0.7005], ["Y", 0.7064, 0.5354, 0.5782], ["O", 0.3695, 0.5425, 0.6604], ["O", 0.475, 0.14, 0.6872], ["Zr", 0.6842, 0.6149, 0.7098], ["O", 0.4164, 0.5631, 0.3675], ["Y", 0.4149, 0.9545, 0.645], ["Zr", 0.1332, 0.6677, 0.4424], ["O", 0.6564, 0.8415, 0.5563], ["Y", 0.2137, 0.6148, 0.6932], ["O", 0.725, 0.1428, 0.4027], ["O", 0.9379, 0.5622, 0.4084], ["O", 0.584, 0.7236, 0.2906], ["Zr", 0.5423, 0.1444, 0.3923], ["O", 0.317, 0.912, 0.2737], ["O", 0.8181, 0.66, 0.5162], ["Y", 0.4361, 0.3356, 0.4752], ["O", 0.8676, 0.0658, 0.2718], ["Y", 0.9684, 0.7878, 0.3634], ["O", 0.5503, 0.5896, 0.7694], ["Y", 0.341, 0.2179, 0.3105], ["O", 0.7644, 0.6327, 0.3373], ["Y", 0.5435, 0.7489, 0.6338], ["Y", 0.8511, 0.3742, 0.65], ["O", 0.8189, 0.3528, 0.4792], ["Zr", 0.1665, 0.0333, 0.577], ["Y", 0.0546, 0.1134, 0.6785], ["Y", 0.0512, 0.5469, 0.2904], ["O", 0.5466, 0.2061, 0.3149], ["O", 0.1031, 0.2928, 0.5419], ["O", 0.6445, 0.3186, 0.5974], ["Zr", 0.6852, 0.4392, 0.3183], ["O", 0.8016, 0.5067, 0.7041], ["O", 0.0743, 0.9501, 0.6443], ["O", 0.7086, 0.3628, 0.3875], ["O", 0.5775, 0.522, 0.899], ["O", 0.6114, 0.9873, 0.7724], ["O", 0.3605, 0.9585, 0.3902], ["O", 0.0343, 0.4067, 0.6874], ["O", 0.5052, 0.4269, 0.2934], ["O", 0.6882, 0.6597, 0.6366], ["O", 0.2265, 0.1317, 0.4974], ["O", 0.6067, 0.9906, 0.2284], ["O", 0.3072, 0.7761, 0.4916], ["O", 0.4232, 0.8065, 0.6962], ["Y", 0.4996, 0.7562, 0.7675], ["O", 0.9375, 0.1205, 0.83], ["Zr", 0.6594, 0.2409, 0.5273], ["Zr", 0.3247, 0.808, 0.3356], ["O", 0.2824, 0.6342, 0.2909], ["O", 0.8358, 0.4615, 0.2775], ["Y", 0.018, 0.1369, 0.3287], ["Zr", 0.6712, 0.6138, 0.835], ["O", 0.3566, 0.0687, 0.5877], ["O", 0.6815, 0.7972, 0.8262], ["O", 0.4008, 0.2202, 0.3911], ["Zr", 0.6826, 0.9306, 0.2866], ["Y", 0.6349, 0.6952, 0.3854], ["H", 0.1348, 0.1156, 0.2238], ["H", 0.2731, 0.4546, 0.2004], ["H", 0.2042, 0.276, 0.2387], ["H", 0.4504, 0.2528, 0.2121], ["H", 0.4831, 0.4812, 0.9071], ["H", 0.9424, 0.1425, 0.8655], ["H", 0.342, 0.1996, 0.795], ["H", 0.6715, 0.0283, 0.8008]]}, "definitions": "The barrier for holes is the channel's valence edge less the insulator's, and that for electrons is the insulator's conduction edge less the channel's. By our own rule, the glass's valence edge passes over one filled level for every 20 anions, which in oxides usually puts it 0.2 to 0.7 eV under the highest, and with nitrogen can put it further. Its conduction edge passes over up to as many empty levels that are spread over fewer than ten atoms.", "run_times": ["r²SCAN and HSE06 on the channel in our DFT code, 2 runs (3 to 12 atoms): 24 to 45 s each on 16 vCPUs (AMD EPYC, Intel Xeon).", "melt, quench and vibrations of the glass with PET-MAD, 6 runs (99 atoms): 1,968 to 2,516 s each on 4 vCPUs (AMD EPYC).", "r²SCAN relaxation of the glass in our DFT code, 6 runs (99 atoms): 97 to 996 s each on 16 vCPUs (AMD EPYC, Intel Xeon).", "levels of the glass in our DFT code, once with HSE06 and twice with dielectric-dependent PBE0, 6 runs (99 atoms): 216 to 471 s each on 16 vCPUs (AMD EPYC, Intel Xeon).", "melt and quench of the film with PET-MAD, 16 runs (133 atoms): 1,495 to 4,224 s each on 4 vCPUs (AMD EPYC).", "relaxation of the sheet on the film with PET-MAD and D3, 16 runs (169 atoms): 485 to 996 s each on 4 vCPUs (AMD EPYC).", "r²SCAN+rVV10 relaxation of the stack in our DFT code, 16 runs (169 atoms): 69 to 184 s each on 16 vCPUs (AMD EPYC, Intel Xeon)."]}